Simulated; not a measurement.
{"series": "Reduction of Ru(IV) with n × fluoride, at a net charge of −1, to Ru(III), with no proton", "what_changes": "the number of ligands, n", "about": "These values are gathered from the members' own records, and the series may have further members that aren't given here. A pair of members is compared in the methods that have both. The methods disagree on it if two put it in opposite orders, each by more than any stated margin, and it's otherwise too close to tell if one is within that margin. Signs are counted likewise. A percentage is null where the mean size is within the margin. Agreement between methods doesn't show that they're right.", "quantities": [{"quantity": "standard potential against the hydrogen electrode, in V, with 12 outer waters", "methods_and_checks": ["Single points in def2-TZVPD and SMD water, with any CCSD(T) in a local approximation (DLPNO) and near its basis limit, on B3LYP-D4's structures and vibrations of the lowest forms that a learned potential proposed, at 25 °C. Any CCSD(T) has ωB97M-V's outer waters. All methods share their arrangements, which scatter by about 6 kJ/mol a solute, so small differences between members may be chance. Against 76 potentials that were measured, or follow from measured constants, ωB97M-V's values with 12 outer waters were 0.20 V off on average (34% of their mean size), with a mean error of +0.12. The other methods' average misses were: PBE0-D3(BJ) 0.19, r²SCAN-D4 0.31, CCSD(T) 0.08 (on 12). Between like-charged cases that differ only in the ion or the ligand, the 104 changes were off by 35% of their measured mean size, and 96% of the 83 of 0.2 V or more had the right sign. Within one oxidation state, the 46 changes were off by 14% of their measured mean size, and 100% of the 35 of 0.2 V or more had the right sign. The check of ωB97M-V, whose marks were 0.3 V, 50% and 85%, was passed."], "members": [{"member": "n = 1", "note": "[RuF(OH)₄(H₂O)]⁻ + e⁻ ⇌ [RuF(OH)₄(H₂O)]²⁻. Its record lists a doubt.", "ωB97M-V": 0.15, "PBE0-D3(BJ)": -0.1, "r²SCAN-D4": -0.52}, {"member": "n = 2", "note": "[RuF₂(OH)₃(H₂O)]⁻ + e⁻ ⇌ [RuF₂(OH)₃(H₂O)]²⁻.", "ωB97M-V": 0.39, "PBE0-D3(BJ)": 0.14, "r²SCAN-D4": -0.21}, {"member": "n = 3", "note": "[RuF₃(OH)₂(H₂O)]⁻ + e⁻ ⇌ [RuF₃(OH)₂(H₂O)]²⁻.", "ωB97M-V": 0.44, "PBE0-D3(BJ)": 0.17, "r²SCAN-D4": -0.2}, {"member": "n = 5", "note": "[RuF₅(H₂O)]⁻ + e⁻ ⇌ [RuF₅(H₂O)]²⁻.", "ωB97M-V": 0.83, "PBE0-D3(BJ)": 0.48, "r²SCAN-D4": 0.1}], "agreement": {"margin": 0.05, "all methods": {"on_each_member's_sign": {"agree": 1, "disagree": 3}, "on_each_pair's_order": {"agree": 5, "disagree": 0, "too_close_to_tell": 1}}, "PBE0-D3(BJ) against ωB97M-V": {"on_each_member's_sign": {"agree": 3, "disagree": 1}, "on_each_pair's_order": {"agree": 5, "disagree": 0, "too_close_to_tell": 1}, "mean_difference": -0.28, "mean_absolute_difference_as_percent_of_the_mean_size": 61.9, "mean_absolute_difference_in_changes_between_members_as_percent_of_their_mean_size": 15.3}, "r²SCAN-D4 against ωB97M-V": {"on_each_member's_sign": {"agree": 1, "disagree": 3}, "on_each_pair's_order": {"agree": 5, "disagree": 0, "too_close_to_tell": 1}, "mean_difference": -0.66, "mean_absolute_difference_as_percent_of_the_mean_size": 145.9, "mean_absolute_difference_in_changes_between_members_as_percent_of_their_mean_size": 20.1}}}, {"quantity": "standard potential against the hydrogen electrode, in V, with no outer waters", "methods_and_checks": ["Single points in def2-TZVPD and SMD water, with any CCSD(T) in a local approximation (DLPNO) and near its basis limit, on B3LYP-D4's structures and vibrations of the lowest forms that a learned potential proposed, at 25 °C. Each species' form was chosen by ωB97M-V, allowing for outer waters, and so needn't be its lowest without them, or in another method. Against 76 potentials that were measured, or follow from measured constants, ωB97M-V's values with no outer waters were 0.47 V off on average (83% of their mean size), with a mean error of +0.43. The other methods' average misses were: PBE0-D3(BJ) 0.36, r²SCAN-D4 0.27, LC-ωPBE-D3(BJ) 0.44, CCSD(T) 0.29 (on 12). Between like-charged cases that differ only in the ion or the ligand, the 104 changes were off by 29% of their measured mean size, and 99% of the 83 of 0.2 V or more had the right sign. Within one oxidation state, the 46 changes were off by 18% of their measured mean size, and 100% of the 35 of 0.2 V or more had the right sign. The check of ωB97M-V, whose marks were 0.3 V, 50% and 85%, was missed."], "members": [{"member": "n = 1", "note": "[RuF(OH)₄(H₂O)]⁻ + e⁻ ⇌ [RuF(OH)₄(H₂O)]²⁻. Its record lists a doubt.", "ωB97M-V": -0.22, "PBE0-D3(BJ)": -0.71, "r²SCAN-D4": -1.07, "LC-ωPBE-D3(BJ)": -0.5}, {"member": "n = 2", "note": "[RuF₂(OH)₃(H₂O)]⁻ + e⁻ ⇌ [RuF₂(OH)₃(H₂O)]²⁻.", "ωB97M-V": -0.11, "PBE0-D3(BJ)": -0.61, "r²SCAN-D4": -0.97, "LC-ωPBE-D3(BJ)": -0.4}, {"member": "n = 3", "note": "[RuF₃(OH)₂(H₂O)]⁻ + e⁻ ⇌ [RuF₃(OH)₂(H₂O)]²⁻.", "ωB97M-V": 0.02, "PBE0-D3(BJ)": -0.48, "r²SCAN-D4": -0.86, "LC-ωPBE-D3(BJ)": -0.27}, {"member": "n = 5", "note": "[RuF₅(H₂O)]⁻ + e⁻ ⇌ [RuF₅(H₂O)]²⁻.", "ωB97M-V": 0.4, "PBE0-D3(BJ)": -0.11, "r²SCAN-D4": -0.51, "LC-ωPBE-D3(BJ)": 0.1}], "agreement": {"margin": 0.05, "all methods": {"on_each_member's_sign": {"agree": 2, "disagree": 1, "too_close_to_tell": 1}, "on_each_pair's_order": {"agree": 6, "disagree": 0}}, "PBE0-D3(BJ) against ωB97M-V": {"on_each_member's_sign": {"agree": 2, "disagree": 1, "too_close_to_tell": 1}, "on_each_pair's_order": {"agree": 6, "disagree": 0}, "mean_difference": -0.5, "mean_absolute_difference_as_percent_of_the_mean_size": 266.7, "mean_absolute_difference_in_changes_between_members_as_percent_of_their_mean_size": 3.0}, "r²SCAN-D4 against ωB97M-V": {"on_each_member's_sign": {"agree": 2, "disagree": 1, "too_close_to_tell": 1}, "on_each_pair's_order": {"agree": 6, "disagree": 0}, "mean_difference": -0.875, "mean_absolute_difference_as_percent_of_the_mean_size": 466.7, "mean_absolute_difference_in_changes_between_members_as_percent_of_their_mean_size": 10.1}, "LC-ωPBE-D3(BJ) against ωB97M-V": {"on_each_member's_sign": {"agree": 3, "disagree": 0, "too_close_to_tell": 1}, "on_each_pair's_order": {"agree": 6, "disagree": 0}, "mean_difference": -0.29, "mean_absolute_difference_as_percent_of_the_mean_size": 154.7, "mean_absolute_difference_in_changes_between_members_as_percent_of_their_mean_size": 3.0}}}]}